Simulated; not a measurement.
{"formula": "Ba3SrGa2", "space_group": "Pmc2_1", "property": "magnetic ground state among collinear orders", "method": {"name": "r²SCAN", "program": "dft", "known_error": "On metals with no moment on V to Ni or in an f shell in our tests, it told rightly whether a magnet has a net moment or is an antiferromagnet in 4 of 7, gave moments to 7 of 18 that have no magnetic order, and made weak magnets' moments several times too large. Its competing phases and elements may have used any of our builds. Put on one zero, their energies agreed within 0.13 meV per atom in nine of ten, but about one magnetic run in fifty ended in another state."}, "notes": ["The moments are spins alone, and a site's is that within a sphere whose radius is about 0.4 of its atom's shortest bond.", "A label such as Ba1 counts that element's sites, in the structure's order."], "caution": "Some of these results are doubtful; see the notes after them.", "values": {"magnetic_order": "antiferromagnetic", "kind_of_order_is_decided_in_this_method": false, "net_moment_μB_per_formula_unit": 0.0, "site_moments_μB": {"Ba1": [0.04, -0.04], "Ga1": [0.19, -0.19], "Ga2": [0.23, -0.23]}, "list_of_orders": [{"order": "the ground state's order (spins opposed in all of the Ga1–Ga1 pairs at 5.03 Å, none of the Ga2–Ga2 pairs at 5.10 Å and none of the Ga1–Ga2 pairs at 5.22 Å)", "energy_meV_per_magnetic_atom": -2.6}, {"order": "spins opposed in none of the Ga1–Ga1 pairs at 5.03 Å, all of the Ga2–Ga2 pairs at 5.10 Å and none of the Ga1–Ga2 pairs at 5.22 Å", "energy_meV_per_magnetic_atom": -0.5}, {"order": "parallel spins", "energy_meV_per_magnetic_atom": 0}]}, "structure": {"cell": {"a": 5.634, "b": 10.467, "c": 8.047}, "sites": [["Ba", "2a", 0, 0.0749, 0], ["Ba", "2a", 0, 0.3293, 0.3572], ["Ba", "2b", 0.5, 0.17, 0.6746], ["Sr", "2b", 0.5, 0.4302, 0.0302], ["Ga", "2a", 0, 0.3565, 0.7793], ["Ga", "2b", 0.5, 0.1513, 0.2509]], "relaxed_in": "r²SCAN", "starting_structure": "a calculated one from the Alexandria database"}, "ground_state": {"method": "r²SCAN", "program": "dft", "energy_above_hull_meV_per_atom": 41}, "notes_on_the_results": {"notes": ["By their coarse meshes of k-points, the list's energies can be several meV off.", "The magnetic order is undecided, since the lowest states are too close to rank with confidence. One of them has a net moment of 1.1 μB per formula unit, and the values are for another. Spins are opposed in all of the Ga1–Ga1 pairs at 5.02 Å and in none of the Ga2–Ga2 pairs at 5.12 Å. DFT often gives a metal weak moments that the real one lacks, so this one's may not be real.", "This is the lowest state found from 16 collinear starts. The list's distances and energies, per Ga, are from rougher runs with fewer k-points, on the structure relaxed from parallel spins. With the two compared states relaxed and with the full k-points, this state lies 2.8 meV per Ga below parallel spins. The list leaves out further states, from +0.1 up."]}}